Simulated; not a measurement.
{"formula": "CsAuBr3", "space_group": "I4/mmm", "property": "relaxed structure and ground state", "method": {"name": "SCAN", "program": "VASP 6.6.1", "in_general": "The crystal is relaxed with density functional theory in VASP, a plane-wave PAW code, using SCAN, a meta-GGA functional, with spin. DFT starts from a learned potential's guess (PET-MAD or PET-OMat) where that lies near the starting structure, and from the starting structure too where the guess goes far. A few collinear magnetic orders are tried wherever a moment survives, and the relaxation keeps the starting symmetry unless such an order lowers it. All this is at 0 K, for perfectly ordered crystals, without zero-point energy, spin–orbit coupling, a Hubbard U or long-range dispersion forces. VASP gives the energies, forces and stresses, and our own optimiser moves the atoms and the cell, with the stress corrected for the finite cutoff."}, "structure": {"cell": {"a": 7.77, "c": 11.412}, "sites": [["Cs", "4d", 0, 0.5, 0.25], ["Au", "2a", 0, 0, 0], ["Au", "2b", 0, 0, 0.5], ["Br", "4e", 0, 0, 0.2121], ["Br", "8h", 0.2749, 0.2749, 0]], "relaxed_in": "SCAN", "starting_structure": "a calculated one from the Materials Project", "before_relaxation": {"space_group": "I4/mmm", "cell": {"a": 7.81, "c": 11.461}, "sites": [["Cs", "4d", 0, 0.5, 0.25], ["Au", "2a", 0, 0, 0], ["Au", "2b", 0, 0, 0.5], ["Br", "4e", 0, 0, 0.2131], ["Br", "8h", 0.2746, 0.2746, 0]]}}, "values": {"volume_Å3_per_atom": 34.45, "density_g_per_cm3": 5.49, "formation_energy_eV_per_atom": -1.034, "band_gap_eV": 0.78, "least_direct_gap_eV": 0.8, "magnetic_order": "none"}, "notes_on_the_results": {"notes": ["Relaxed CsAuBr₃: space group I4/mmm, 10 atoms in the primitive cell, 34.45 Å³ per atom, 5.49 g/cm³", "Neighbours: Cs has 12 Br (4 at 3.91 and 8 at 3.97 Å) [CsBr₁₂ cuboctahedron]. Au1 has 6 Br (2 at 2.42 and 4 at 3.02 Å, the nearest two 180° apart). Au2 has 6 Br (4 at 2.47 and 2 at 3.29 Å) [AuBr₄ square]. Br1 has 2 Au at 2.42 and 3.29 Å (180° apart) and 4 Cs at 3.91 Å. Br2 has 2 Au at 2.47 and 3.02 Å (180° apart) and 4 Cs at 3.97 Å.", "Formation energy: −1.034 eV per atom, from bcc Cs (space group Im-3m), fcc Au (space group Fm-3m) and solid Br₂ (space group Cmce).", "Magnetism: no moments survive from a start with parallel spins.", "Band gap (SCAN): 0.78 eV, indirect, from a point near k = (0.43, 0, 0.02) to a point near k = (0.49, 0, 0.08). At their nearest, the two edges' k-points lie 0.06 Å⁻¹ apart. The least direct gap is 0.80 eV, at a point near k = (0.47, 0, 0). Here k is in the reciprocal axes of the conventional cell."]}, "run_times": {"this_calculation": ["VASP, SCAN single point, 2 runs (10 atoms): 3.0 min (16 k-points, spin-polarised, light settings) and 3.5 min (75 k-points) on 4 vCPUs (AMD EPYC).", "The learned potential PET-OMat, finite-difference Hessian to precondition DFT's relaxation (10 atoms): 12 s on 4 vCPUs (Intel Xeon).", "VASP, SCAN relaxation (10 atoms, 3×3×3 k-mesh, 4 steps): 6.5 min on 4 vCPUs (AMD EPYC).", "VASP, SCAN single point with band energies (10 atoms, 75 k-points, bands at 127 k-points): 5.2 min on 16 vCPUs (AMD EPYC).", "Together these used 2.3 vCPU-hours."]}}